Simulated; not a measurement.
{"formula": "K3NaCe2O6", "space_group": "C2/m", "property": "effective masses", "method": {"name": "r²SCAN without spin–orbit coupling or phonons, as the bare bands' conductivity masses, averaged over each edge's carriers at 300 K", "program": "The DFT code and BoltzTraP2 26.3.1"}, "notes": ["A carrier's mass is the harmonic mean over directions.", "The distance to the next band is the least at one k-point, among the states within 0.1 eV of the edge.", "A density-of-states mass gives the effective density of states at 300 K, and can lie under the conductivity mass where a band isn't parabolic.", "Values are capped at 50 mₑ. A heavier mass is only rough, and the interpolation's noise can make it far too light.", "Coordinates of k are in the reciprocal axes of the conventional cell.", "The remaining notes are on the crystal's structure and ground state.", "The gap in r²SCAN is typically 20 to 30% too narrow, by our tests."], "caution": "Some of these results are doubtful; see the notes after them.", "values": {"electron_mass_mₑ": 25, "electron_masses_by_direction_mₑ": {"along a": 17, "along b": 18, "normal to the ab plane": "over 50"}, "electron_density_of_states_mass_mₑ": 15, "effective_density_of_conduction_states_at_300_K_per_cm3": 1.5e+21, "conduction_bottom_at": "zone-boundary point k = (0, 0, 0.5)", "distance_to_the_next_conduction_band_eV": 0.02, "hole_mass_mₑ": 7.0, "hole_masses_by_direction_mₑ": {"at 8° from the normal to the bc plane": 5.2, "along b": 5.4, "at 8° from c": 19}, "hole_density_of_states_mass_mₑ": 13, "effective_density_of_valence_states_at_300_K_per_cm3": 1.2e+21, "valence_top_at": "Γ", "distance_to_the_next_valence_band_eV": 0.0}, "structure": {"cell": {"a": 6.127, "b": 10.606, "c": 6.486, "beta": 108.25}, "sites": [["K", "2a", 0, 0, 0], ["K", "4g", 0, 0.3446, 0], ["Na", "2d", 0, 0.5, 0.5], ["Ce", "4h", 0, 0.1672, 0.5], ["O", "4i", 0.1976, 0, 0.6901], ["O", "8j", 0.2491, 0.3155, 0.6937]], "relaxed_in": "r²SCAN", "starting_structure": "a calculated one from the Alexandria database"}, "ground_state": {"method": "r²SCAN", "program": "dft", "energy_above_hull_meV_per_atom": 0, "magnetic_order": "none"}, "notes_on_the_results": {"notes": ["Electrons, whose edge lies at the zone-boundary point k = (0, 0, 0.5): 17.1 mₑ along a, 17.5 along b and 170 normal to the ab plane, with a harmonic mean of 24.7. Their density-of-states mass, with all bands and valleys, is 15.4 mₑ. At the edge's own wavevector, the next band lies 0.19 eV higher. Among the states within 0.1 eV of the edge, that vertical distance falls to about 0.02 eV.", "The valence band comes within 0.02 eV of its top at the zone-boundary point k = (0, 0, 0.5) too.", "HSE06 puts the valence top at zone-boundary point k = (0.5, 0.5, 0), so the holes' masses may differ from these.", "The conduction band may be cerium's 4f, which r²SCAN misplaces."], "on_the_method": {"known_error": "We have no test on bands as narrow as its electrons' and holes', whose masses depend strongly on the functional, and whose real carriers often hop as small polarons."}}, "run_times": {"this_property": ["r²SCAN single point with band energies, 5 runs (12 atoms, 45 k-points): from 10 s (bands at 84 k-points) to 25 s (bands at 320 k-points) on 16 vCPUs (Intel Xeon), summing to 86 s.", "BoltzTraP2, band interpolation and Boltzmann transport (12 atoms, 17 bands, 584 irreducible k-points): 9 s on 4 vCPUs (AMD EPYC).", "Together these used 24 vCPU-minutes."]}}